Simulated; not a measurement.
{"property": "capture of carriers at a defect's level", "host": "monoclinic HfO₂", "formula": "HfO2", "space_group": "P2_1/c", "defect": "Zr on a site of Hf next to an interstitial O", "symbol": "Zr_Hf–O_i", "level": "(-1/-2)", "series": ["Capture at the levels of Zr_Hf–O_i in monoclinic HfO₂", "Capture at the (-1/-2) level of Zr_Hf in monoclinic HfO₂, alone and with a neighbouring defect", "Capture at the (-1/-2) level of O_i in monoclinic HfO₂, alone and with a neighbouring defect"], "method": "Every value is calculated by DFT, and not measured, in our plane-wave PAW DFT code. Each is under its method's name: the screened hybrid HSE06; DD-r²SCAN, which is r²SCAN with a share of 1/ε∞ = 0.22 of unscreened exact exchange; the middle-range hybrid HISS; or plain r²SCAN, whose gap is too narrow. The cell has 144 sites, on r²SCAN's lattice, with one mean-value k-point and smooth cutoffs centred on 510 eV (HSE06 and HISS) and 540 eV (DD-r²SCAN and r²SCAN). Each charge's start came from a search of many sites, shapes and spins in r²SCAN and HSE06, on an earlier build. HSE06 relaxed those starts. To find two states that a downhill path joins, one charge's structure is then given the other charge and relaxed. Each method relaxed both states at those spins, and followed each along the line through the minima, with closed shells kept unpolarised. Lower electronic states were searched for at both minima's structures, and not at the other points. The points take a looser SCF tolerance than the default, which moved a test's energy by under 0.2 meV. Where the carrier leaves its orbital on the defect, the difference of the two curves is extended as a straight line. Levels have Kumagai and Oba's correction (Phys. Rev. B 89, 195205), and count from that method's own band edges. The ions beyond the cell are added, as a second vibration that a point charge displaces, to the relaxation energies, Huang–Rhys factors, light, barriers and cross-sections. Cross-sections follow Alkauskas, Yan and Van de Walle (Phys. Rev. B 90, 075202), on each method's anharmonic curves. All take HSE06's electron–phonon coupling with the bands within 26 meV of the edge, uncorrected for the cell's charge, and a point charge's Sommerfeld factor at HSE06's harmonic mean mass. That analysis is by our own code. There is no spin–orbit coupling, dispersion term, vibrational entropy or narrowing of the gap by vibrations.", "lab_check": {"result": "This kind missed most of the marks that were set before it was compared with measurements. Only its levels passed. The figures are HSE06's, mostly for Si, Ge and GaN, and no gate oxide or silicon nitride was checked.", "levels": "Passed in HSE06 and DD-r²SCAN, and missed in the other two. 55 of 57 were found, and missed by 0.13 eV on average (10% of the gap), and by up to 0.67. DD-r²SCAN's missed by 0.13, HISS's by 0.18 and r²SCAN's by 0.28. Differences within a host missed by 0.14 eV, which is 90% of their mean size, though those over 0.2 eV had the right sign in 93% of pairs. The only three in oxides (Ga₂O₃ and ZnO) were all about 0.4 eV too shallow (34 to 71% of their depth). HSE06's gaps of GaN and AlN are 8% too narrow, and the other hybrids' 5 to 16% too wide. Oxides' gaps may be further off.", "relaxation_energies": "Missed. 20 were too large by 0.17 eV on average (53% of the measured mean), as an offset and not a factor, and the other hybrids' were larger still. In GaN about 0.07 eV of that comes from how the measured ones are defined. Changes within a host were good to 28%, and those over 0.1 eV had the right sign in 96% of pairs. Ten phonon energies were 37% too low, largely as they leave out the ions beyond the cell.", "light": "Missed. All 16 energies were too low, by 0.45 eV on average (17%; DD-r²SCAN's missed by 12% and HISS's by 11%) and by up to 1.3 in ZnO, though changes over 0.2 eV within a host all had the right sign. Ten widths in GaN were within 11% on average, but their order was unreliable.", "cross_sections": "Missed badly. 30 of 44 got a value. The 16 that release under three times their relaxation energy were off by a median factor of 10, and by up to 10⁵. The other 14 were off by a median factor of about 6,000, and by up to 10¹⁰ or more, nearly all too low, as were all 7 at attractive centres.", "barriers": "Missed. The cross-sections' own had a value for only 11, which missed by 0.02 eV on average, or as much as their size. Of the 16 classical barriers on the curves, 8 were under 0.1 eV, and the rest were 0.12 to 2.3 eV. So a high barrier or a small cross-section here doesn't show that the real capture is slow."}, "known_error": "A random sample, of 69 levels of 25 defects, was repeated in HSE06 in a cell about twice as large, at one k-point. In gaps over 2 eV the levels moved by 0.3% of the gap on average, the relaxation energies by 1.5% of their mean and the barriers by 5% of theirs. In narrower gaps those were 1.3%, 7% and 27%, the last mostly in a few cases. Cross-sections typically moved under twofold, but at worst by over 10⁵ (in Ge). By the later, fuller set of those repeats, about one in nine distances between the minima, and one in seven Huang–Rhys factors, moved by 10% or more. Searching 26 crossings in all coordinates changed their barriers by about 20% of their mean, and lowered 5 by over 0.1 eV. In a small cell, VASP's HSE06 repeated 172 sums of the two relaxation energies to 0.3% of their mean in the wider gaps, and to 0.5% in the narrower. In one more it ended in another electronic state, and was 55% higher. A barrier that rests on an extended curve is rough. Searching 61 defects again, with three times the random moves, found a lower state at 7 of their 183 stable charges (4%).", "definitions": "Q is the mass-weighted distance along the straight line from the higher charge's minimum (x = 0) to the lower's (x = 1). A charge's relaxation energy is its energy at the other's structure above its own minimum. Its phonon energy is from the cell's curvature along Q about that minimum, and its Huang–Rhys factor counts the phonons in its relaxation. A barrier on the curves is the least classical energy at which the two states meet, with the carrier at its band's edge. Tunnelling or a crossing off the line can make a real activation energy far lower, and a repulsive centre's field adds to it. Marcus's is (released − λ)²/4λ, for the mean relaxation energy λ, where the two are within twofold. A capture is inverted if it releases more than the final charge's relaxation energy. Light's energies are vertical ones, between the level and that band's edge. They're given where they lie in the gap and both charges keep the carrier on the defect, and don't show that it glows. A width is at half height, for a Gaussian. It takes one vibration along the line for all those in the cell, and so is narrower than they would give wherever soft and stiff ones both take part. A cross-section is for direct capture by many phonons alone, into one final structure, and is the coefficient over √(3kT/m), with the density-of-states mass. It leaves out capture through excited or hydrogen-like states, other vibrations, Auger capture and light, so a real one can be far larger. The carrier is taken to be in its band, though many oxides trap holes by themselves. A host's atom between the sites, with an empty site beside it, has sometimes just swung aside by about 1 Å, with its bonds whole. A small v is a vacancy.", "notes_with_values_in_HSE06_unless_they_name_another_method": ["In this host HSE06 traps a hole with no defect, about 0.11 eV from its band's edge. So a defect binds one only by as much as its level is deeper than that.", "Some of these results are doubtful; see the notes after them."], "band_gap_eV": {"HSE06": 5.72, "DD-r²SCAN": 6.58, "HISS": 6.58, "r²SCAN": 4.59}, "level_above_valence_band_eV": {"HSE06": 2.09, "DD-r²SCAN": 2.56, "HISS": 2.61, "r²SCAN": 1.37}, "distance_between_the_minima_u½Å": {"HSE06": 3.9, "DD-r²SCAN": 3.88, "HISS": 3.88, "r²SCAN": 3.79}, "longest_move_of_an_atom_Å": {"HSE06": 0.37, "DD-r²SCAN": 0.35, "HISS": 0.34, "r²SCAN": 0.37}, "part_of_each_relaxation_energy_from_ions_beyond_the_cell_eV": 0.28, "states": [{"charge": -1, "net_spin_μB": 1, "structure_in_HSE06": "One O lies between the sites, with 5 O at 2.04 to 2.62 Å, 2 Hf at 2.10 to 2.19 Å and 1 Zr at 2.34 Å. One Zr lies on a 7-fold site of Hf, with 8 O at 2.05 to 2.37 Å. Those two atoms are 2.34 Å apart.", "relaxation_is_a_rough_one_from_an_extended_curve_in": "r²SCAN", "relaxation_energy_eV": {"HSE06": 1.54, "DD-r²SCAN": 1.62, "HISS": 1.72, "r²SCAN": 1.32}, "phonon_energy_meV": {"HSE06": 28, "DD-r²SCAN": 28, "HISS": 29, "r²SCAN": 26}, "Huang_Rhys_factor": {"HSE06": 49.0, "DD-r²SCAN": 50.0, "HISS": 53.0, "r²SCAN": 43.0}}, {"charge": -2, "net_spin_μB": 0, "structure_in_HSE06": "One O lies between the sites, with 1 Zr at 2.07 Å, 2 Hf at 2.11 to 2.17 Å and 6 O at 2.33 to 2.70 Å. One Zr lies 0.39 Å from a 7-fold site of Hf, with 8 O at 2.07 to 2.52 Å. Those two atoms are 2.07 Å apart. Of the host's other atoms, these have drawn together: Hf–O from 3.73 to 2.78 Å.", "relaxation_energy_eV": {"HSE06": 1.91, "DD-r²SCAN": 1.95, "HISS": 2.02, "r²SCAN": 1.72}, "phonon_energy_meV": {"HSE06": 30, "DD-r²SCAN": 31, "HISS": 31, "r²SCAN": 29}, "Huang_Rhys_factor": {"HSE06": 57.0, "DD-r²SCAN": 58.0, "HISS": 59.0, "r²SCAN": 52.0}}], "electron_capture": {"reaction": "Zr_Hf–O_i(-1) + e⁻ → Zr_Hf–O_i(-2)", "centre": "repulsive", "energy_released_eV": {"HSE06": 3.63, "DD-r²SCAN": 4.02, "HISS": 3.96, "r²SCAN": 3.21}, "Marcus's_barrier_eV": {"HSE06": 0.53, "DD-r²SCAN": 0.7, "HISS": 0.58, "r²SCAN": 0.47}, "emitted_light_eV": {"HSE06": 1.72, "DD-r²SCAN": 2.07, "HISS": 1.94, "r²SCAN": 1.5}, "its_width_at_0_K_eV": {"HSE06": 0.65, "DD-r²SCAN": 0.65, "HISS": 0.67, "r²SCAN": 0.62}, "absorbed_light_that_frees_the_carrier_eV": {"HSE06": 5.17, "DD-r²SCAN": 5.64, "HISS": 5.69}, "direct_multiphonon_cross_section_at_300_K_cm²": {"HSE06": 2.5e-21, "DD-r²SCAN": 5e-23, "HISS": 3.8e-22, "r²SCAN": 1.3e-20}, "its_range_among_the_hybrids_in_decades": 1.7, "in_HSE06": {"coupling_eV_per_u½Å": 0.012, "coupling_taken_at": "Zr_Hf–O_i(-2)", "Sommerfeld_factor_at_300_K": 0.009, "coefficient_at_300_K_cm³_per_s": 2.3e-14, "cross_section_cm²": {"150 K": 2.5e-23, "450 K": 4.5e-20}, "its_activation_energy_near_300_K_eV": 0.19}}, "hole_capture": {"reaction": "Zr_Hf–O_i(-2) + h⁺ → Zr_Hf–O_i(-1)", "centre": "attractive", "energy_released_eV": {"HSE06": 2.09, "DD-r²SCAN": 2.56, "HISS": 2.61, "r²SCAN": 1.37}, "barrier_rests_on_an_extended_curve_in": "HSE06, DD-r²SCAN, HISS and r²SCAN", "barrier_on_the_curves_eV": {"HSE06": 0.07, "r²SCAN": 0.0}, "Marcus's_barrier_eV": {"HSE06": 0.02, "DD-r²SCAN": 0.08, "HISS": 0.07, "r²SCAN": 0.0}, "emitted_light_eV": {"HSE06": 0.55, "DD-r²SCAN": 0.94, "HISS": 0.89}, "its_width_at_0_K_eV": {"DD-r²SCAN": 0.54, "HISS": 0.56}, "absorbed_light_that_frees_the_carrier_eV": {"HSE06": 4.0, "DD-r²SCAN": 4.51, "HISS": 4.64, "r²SCAN": 3.09}, "doubts_on_the_cross_section": "An attractive centre often captures much faster through its hydrogen-like states. A value over 1.4e-14 cm² passes what s-wave scattering allows at 300 K, so it only shows that the capture is very fast.", "direct_multiphonon_cross_section_at_300_K_cm²": {"HSE06": 4.7e-15, "DD-r²SCAN": 2.5e-16, "HISS": 5.7e-16, "r²SCAN": 2.8e-14}, "its_range_among_the_hybrids_in_decades": 1.3, "in_HSE06": {"coupling_eV_per_u½Å": 0.0042, "coupling_taken_at": "Zr_Hf–O_i(-1)", "Sommerfeld_factor_at_300_K": 30.0, "coefficient_at_300_K_cm³_per_s": 3.1e-08, "cross_section_cm²": {"150 K": 5.8e-15, "450 K": 4.5e-15}, "its_activation_energy_near_300_K_eV": 0.0}}, "agreement_between_methods": {"the_level_lies": {"in the gap's lower half": "HSE06, DD-r²SCAN, HISS and r²SCAN"}, "the_lower_barrier_on_the_curves_is": {"the hole's": "HSE06, DD-r²SCAN, HISS and r²SCAN"}, "the_electron's_capture_is": {"inverted": "HSE06, DD-r²SCAN, HISS and r²SCAN"}, "the_hole's_capture_is": {"inverted": "HSE06, DD-r²SCAN, HISS and r²SCAN"}, "range_of_λ_among_the_hybrids_as_percent_of_its_mean": 8}, "atoms_in_HSE06": {"orbital_that_takes_the_carrier": "By Löwdin's projections at x = 0.5 and one k-point, which can make like atoms differ, it has 50% on O1 (mostly p) and 31% on O2 (mostly p), and 1% on the half of the atoms that is furthest from the defect.", "bonds_and_near_distances_that_change_most_Å_from_-1_to_-2": ["O1–O2 2.04 → 2.38", "Hf3–O4 3.078 → 2.785", "O1–Zr1 2.343 → 2.071", "O7–Zr1 2.288 → 2.518", "Hf1–O12 2.270 → 2.405", "O9–Zr1 2.373 → 2.467", "O8–Zr1 2.334 → 2.427"], "columns": "atom | place at x = 0, in Å from the defect's middle | move to x = 1, in Å | moments at x = 0 and 1, in μB | Bader charges likewise", "nearest_atoms": ["O1 | 0.92 -0.28 -0.66 | 0.12 0.13 0.33 | 0.56 0.00 | -0.98 -1.33", "Zr1 | -0.92 0.28 0.66 | 0.16 -0.05 -0.06 | 0.01 0.00 | 2.74 2.71", "O2 | 1.21 -1.86 -1.92 | 0.00 -0.04 -0.03 | 0.36 0.00 | -1.14 -1.35", "O3 | 0.04 1.98 0.01 | -0.08 0.12 0.02 | 0.03 0.00 | -1.33 -1.34", "O4 | 0.40 -1.11 1.43 | -0.08 -0.21 0.12 | 0.01 0.00 | -1.32 -1.34", "Hf1 | 2.17 -0.01 -2.33 | -0.08 -0.05 0.10 | 0.00 0.00 | 2.77 2.76", "O5 | -0.29 1.06 2.55 | 0.03 -0.02 -0.05 | 0.00 0.00 | -1.35 -1.36", "O6 | -1.76 -1.14 -0.72 | 0.05 -0.01 -0.03 | 0.00 0.00 | -1.41 -1.41", "Hf2 | 1.72 -2.13 0.21 | -0.05 0.03 -0.01 | 0.00 0.00 | 2.77 2.74", "O7 | -2.61 1.47 1.65 | -0.04 0.03 0.04 | 0.00 0.00 | -1.41 -1.41", "O8 | -2.24 -1.18 1.91 | -0.02 0.01 -0.02 | 0.00 0.00 | -1.40 -1.40", "O9 | -2.21 1.42 -0.98 | -0.02 0.00 -0.01 | 0.00 0.00 | -1.41 -1.41", "O10 | 0.53 1.17 -2.75 | -0.07 -0.08 0.09 | 0.00 0.00 | -1.35 -1.36", "O11 | 3.41 -1.10 -0.72 | 0.01 -0.01 0.01 | 0.00 0.00 | -1.41 -1.41", "Hf3 | -1.51 -2.61 3.33 | 0.04 0.04 -0.03 | 0.00 0.00 | 2.78 2.78", "O12 | 3.33 1.51 -3.56 | 0.00 0.01 0.00 | 0.00 0.00 | -1.41 -1.41"]}, "curves_in_HSE06": {"columns": "x | Q in u½Å | the cell's energy in eV above its own minimum, of Zr_Hf–O_i(-1) | of Zr_Hf–O_i(-2). Brackets mark a point that the curve leaves out, as one charge's electrons are changing their state there or before it, and a dash one that wasn't obtained.", "points": ["-1.26 | -4.90 | 2.613 | (7.216)", "-0.95 | -3.69 | 1.418 | (5.899)", "-0.64 | -2.49 | 0.617 | 4.319", "-0.32 | -1.26 | 0.151 | 2.833", "0.00 | 0.00 | 0.000 | 1.623", "0.25 | 0.97 | 0.085 | 0.915", "0.50 | 1.95 | 0.333 | 0.409", "0.75 | 2.92 | 0.730 | 0.103", "1.00 | 3.90 | 1.258 | 0.000", "1.29 | 5.04 | (1.685) | 0.143", "1.60 | 6.23 | – | 0.604", "1.91 | 7.44 | – | 1.403", "2.23 | 8.70 | – | 2.601"]}, "host_crystal": {"primitive_cell_Å": ["5.1136 0.0000 -0.0068", "0.0000 5.1816 0.0000", "-0.8647 0.0000 5.2237"], "supercell_matrix": [[-1, 2, -1], [1, 2, 1], [2, -1, -1]], "nearest_image_Å": 12.4, "means_over_directions_in_r²SCAN": {"optical_permittivity": 4.55, "static_permittivity": 17.6, "mean_longitudinal_optical_phonon_meV": 83}, "masses_of_one_band_and_valley_in_HSE06": {"electron": {"density_of_states": 1.6, "harmonic_mean": 1.3}, "hole": {"density_of_states": 3.1, "harmonic_mean": 2.7}}}, "notes_on_the_results": {"notes_with_values_in_HSE06_unless_they_name_another_method": ["Zr_Hf–O_i(-1) is never the lowest charge (a negative U), by at least 0.40 eV: 0 and -2 are equal at 2.49 eV from the valence band's edge."]}, "run_times": ["HSE06 relaxation and search for lower electronic states in our DFT code, 3 runs (145 atoms): 29 to 42 s each on one H100.", "HSE06 in our DFT code: both charges' relaxations, the points of both curves, and the searches for lower electronic states (145 atoms): 250 s on one H100.", "HSE06 relaxation of the perfect supercell, and band edges in the primitive cell, in our DFT code (144 atoms): 19 s on one H200.", "HSE06 electron–phonon couplings with the band edges in our DFT code (145 atoms): 153 s on one H100.", "DD-r²SCAN in our DFT code: both charges' relaxations, the points of both curves, and the searches for lower electronic states (145 atoms): 284 s on one H100.", "DD-r²SCAN relaxation of the perfect supercell, and band edges in the primitive cell, in our DFT code (144 atoms): 17 s on one H200.", "HISS in our DFT code: both charges' relaxations, the points of both curves, and the searches for lower electronic states (145 atoms): 276 s on one H100.", "HISS relaxation of the perfect supercell, and band edges in the primitive cell, in our DFT code (144 atoms): 49 s on one H200.", "r²SCAN in our DFT code: both charges' relaxations, the points of both curves, and the searches for lower electronic states (145 atoms): 1,314 s on 32 vCPUs (AMD EPYC 9755).", "r²SCAN relaxation of the perfect supercell, and band edges in the primitive cell, in our DFT code (144 atoms): 20 s on 32 vCPUs (AMD EPYC)."]}